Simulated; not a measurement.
{"material": "Fm-3m VN(100) on P4/mbm Nb₃B₂(100)", "family": "joints between two conductors", "design": {"substrate": "Nb3B2", "film": "VN", "fit": 1}, "method": "One abrupt interface between two stoichiometric slabs in vacuum, at 0 K, with the film strained to the substrate. Indices are on the axes of each space group's standard setting. Each crystal was relaxed beforehand in r²SCAN+rVV10 in VASP. The learned potential PET-MAD ranked its faces and endings, and with D3 chose the arrangement, and but for magnetic metals and some other magnets set the film's thinning and inner displacements and each slab's far face, which DFT holds as they are. r²SCAN+rVV10 in our DFT code (PAW, 480 eV, dipole correction) relaxed up to 6 Å on each side of the interface, and the same atoms of each slab alone, for up to three pairs of endings. The values are those of the pair with the highest work of separation less the cost of its two cuts, which is the potential's less what the bare slabs gain in DFT.", "check_against_measurements": {"summary": "The works were compared with published values for 30 pairs. The 6 pairs of solid elements, whose values rest on estimated surface energies, were 0.27 J/m² off (root mean square), but the 24 of a metal on a carbide, nitride or boride, mostly measured as liquid drops and then raised by 28% (the median by which the solid metals' calculated surface energies exceed their liquids' measured surface tensions), were 1.3 J/m² too high on average, and their differences hardly beat predicting none (1.15 against 1.26 J/m²). The work functions of 41 faces, nearly all of elements, were 0.31 eV off, and 0.11 eV too low on average. Works between other compounds, and the distance, are unchecked. About a fifth of the library was added after this comparison: most of its magnets, ordered alloys and semimetals, every crystal of over 24 atoms, and those with Pr, Nd or a noble gas.", "properties": {"work of separation": {"bar": "missed, with an error in a change of 1.18 J/m², against a bar of 0.45 and 1.44 for predicting no change", "least_change_taken_as_resolved": "1.45 J/m²"}, "contact potential": {"bar": "missed, with an error in a change of 0.41 eV, against a bar of 0.30 and 0.82 for predicting no change", "least_change_taken_as_resolved": "0.45 eV"}}}, "warnings": ["VN is taken to have no magnetic order, and so has no spin here, whether or not r²SCAN would give it a moment.", "Nothing tests how far the two crystals would react in time, or whether this interface could be grown. Other faces, endings or oxygen contents can give very different values."], "substrate": {"formula": "Nb3B2", "space_group": "P4/mbm", "lattice_lengths_A": [6.195, 6.195, 3.289], "face": "(100)", "cells_in_the_ending": 1, "outer_planes_before_relaxing": "Nb, B at 0.5 Å, Nb at 1.1 Å, B at 1.8 Å", "on_the_relaxed_bare_face": "each element's outermost atom lies at a depth of 0.0 Å for Nb and 0.5 Å for B", "bare_work_function_eV": 3.96}, "film": {"formula": "VN", "space_group": "Fm-3m", "lattice_lengths_A": [4.099, 4.099, 4.099], "face": "(100)", "cells_in_the_ending": 1, "outer_planes_before_relaxing": "VN, VN at 2.0 Å", "on_the_relaxed_bare_face": "each element's outermost atom lies at a depth of 0.0 Å for N and 0.3 Å for V", "note": "The lattice lengths are the unstrained crystal's, and the bare levels the strained film's.", "bare_work_function_eV": 3.76}, "fit": "5 cells of VN(100) on 2 of Nb₃B₂(100), with [031] along [010], in 40.8 Å² and 100 atoms; the film is strained by +1.5% and −4.4% in the plane and +1.1% along its normal", "values": {"work_of_separation_J_per_m2": 2.9, "shortest_distance_across_A": 2.09, "contact_potential_eV": -0.2}, "standard_errors": {}, "definitions": {"work_of_separation_J_per_m2": "The energy to part the interface into two relaxed slabs, with the film still strained.", "shortest_distance_across_A": "The shortest distance between an atom of the substrate and one of the film.", "contact_potential_eV": "The film's work function less the substrate's, on the bare faces that join."}, "search": ["the learned potential PET-MAD, with D3's dispersion, relaxed 30 placings of 3 pairs of endings, and has a work of separation of 3.34 J/m² for this one", "Nb₃B₂ ends, before relaxing and in one cell of its face, in Nb, B at 0.5 Å, Nb at 1.1 Å, B at 1.8 Å", "VN ends, before relaxing and in one cell of its face, in VN, VN at 2.0 Å"], "other_endings": ["in the same DFT with Nb₃B₂ ending in Nb, B at 0.7 Å, Nb at 1.1 Å, Nb at 2.0 Å, which ranks 0.14 J/m² behind: contact potential +0.28 eV and work of separation 3.09 J/m², with a bare work function of 3.48 eV for Nb₃B₂ and N–Nb nearest across (its joined cell's furthest atom, of V, moved 0.79 Å)", "in the same DFT with Nb₃B₂ ending in B, Nb at 0.5 Å, Nb at 1.3 Å, B at 1.8 Å, which ranks 0.47 J/m² behind: contact potential −0.77 eV and work of separation 2.78 J/m², with a bare work function of 4.53 eV for Nb₃B₂ and N–B nearest across (its joined cell's furthest atom, of N, moved 0.84 Å)"], "bonding": "shortest distance across 2.09 Å (N–Nb, the film's atom first); contacts within 1.17 times their covalent radii and 0.7 Å of both atoms' shortest: N–Nb 12.3 per nm² at 2.09–2.61 Å, V–B 4.9 per nm² at 2.11–2.75 Å, V–Nb 12.3 per nm² at 2.59–3.17 Å", "structure": {"cell_A": [[0.0, 6.195, 0.0], [-6.578, 0.0, 0.0], [0.0, 0.0, 38.4]], "symbols": "Nb B Nb B Nb Nb B Nb B Nb Nb B Nb B Nb Nb B Nb B Nb Nb B Nb B Nb Nb B Nb B Nb Nb B Nb B Nb Nb B Nb B Nb V N V N V N V N V N V N V N V N V N V N V N V N V N V N V N V N V N V N V N V N V N V N V N V N V N V N V N V N V N V N", "substrate_atoms": 40, "positions_from_the_learned_potential_A": [[-1.64, 0.94, 7.45], [-3.29, 5.63, 7.94], [-3.29, 3.1, 8.26], [-3.29, 0.74, 9.12], [-1.64, 5.1, 9.54], [-1.64, 2.0, 10.38], [-3.29, 3.75, 10.83], [-3.29, 0.01, 11.5], [-3.29, 2.44, 12.14], [-1.64, 4.2, 12.59], [-1.64, 1.11, 13.47], [-3.29, 5.54, 13.93], [-3.29, 3.1, 14.56], [-3.29, 0.65, 15.22], [-1.64, 5.12, 15.68], [-1.63, 1.96, 16.5], [-3.32, 3.79, 16.91], [-3.32, 0.13, 18.07], [-3.25, 2.47, 18.07], [-1.67, 4.03, 18.56], [-4.93, 0.94, 7.45], [-0.0, 5.63, 7.94], [-6.58, 3.1, 8.26], [-0.0, 0.74, 9.12], [-4.93, 5.1, 9.54], [-4.93, 2.0, 10.38], [-0.0, 3.75, 10.83], [-6.58, 0.01, 11.5], [-6.58, 2.44, 12.14], [-4.93, 4.2, 12.59], [-4.93, 1.11, 13.47], [-0.0, 5.54, 13.93], [-6.58, 3.11, 14.57], [-6.58, 0.64, 15.23], [-4.93, 5.12, 15.69], [-4.94, 1.95, 16.5], [-6.57, 3.84, 16.89], [-6.55, 0.04, 17.9], [-0.02, 2.52, 18.03], [-4.99, 3.97, 18.61], [-0.99, 1.6, 30.69], [-0.32, 3.46, 30.95], [-2.94, 2.22, 28.89], [-0.97, 1.6, 28.75], [-0.98, 1.61, 26.71], [-2.95, 2.22, 26.71], [-2.63, 2.15, 24.78], [-0.71, 1.59, 24.63], [-0.68, 1.53, 22.51], [-2.71, 2.2, 22.59], [-2.9, 2.24, 20.24], [-0.78, 1.56, 20.5], [-4.93, 2.84, 30.69], [-4.27, 4.7, 30.95], [-0.31, 3.45, 28.89], [-4.92, 2.84, 28.75], [-4.93, 2.84, 26.71], [-0.32, 3.46, 26.71], [-6.57, 3.45, 24.78], [-4.66, 2.8, 24.64], [-4.72, 2.79, 22.52], [-0.1, 3.44, 22.67], [-0.05, 3.28, 20.68], [-4.69, 2.91, 20.52], [-6.25, 5.32, 30.69], [-5.59, 0.98, 30.95], [-1.63, 5.93, 28.89], [-6.23, 5.32, 28.75], [-6.24, 5.32, 26.71], [-1.64, 5.94, 26.71], [-1.37, 5.94, 24.77], [-6.03, 5.3, 24.6], [-6.1, 5.34, 22.39], [-1.44, 5.91, 22.63], [-1.37, 6.0, 20.62], [-6.03, 5.28, 20.22], [-3.62, 0.37, 30.69], [-2.96, 2.22, 30.95], [-5.58, 0.98, 28.89], [-3.6, 0.36, 28.75], [-3.61, 0.37, 26.71], [-5.58, 0.99, 26.71], [-5.28, 0.91, 24.79], [-3.36, 0.33, 24.6], [-3.43, 0.4, 22.49], [-5.35, 0.94, 22.62], [-5.37, 0.96, 20.6], [-3.38, 0.38, 20.31], [-2.3, 4.08, 30.69], [-1.64, 5.94, 30.95], [-4.26, 4.69, 28.89], [-2.29, 4.08, 28.75], [-2.29, 4.08, 26.71], [-4.27, 4.7, 26.71], [-4.05, 4.69, 24.74], [-2.06, 4.05, 24.67], [-2.14, 4.01, 22.63], [-4.1, 4.68, 22.67], [-3.74, 4.77, 20.76], [-1.96, 4.01, 20.61]], "relaxed_positions_A": [[-1.64, 0.94, 7.45], [-3.29, 5.63, 7.94], [-3.29, 3.1, 8.26], [-3.29, 0.74, 9.12], [-1.64, 5.1, 9.54], [-1.64, 2.0, 10.38], [-3.29, 3.75, 10.83], [-3.29, 0.01, 11.5], [-3.29, 2.44, 12.14], [-1.64, 4.2, 12.59], [-1.64, 1.11, 13.47], [-3.29, 5.55, 13.95], [-3.29, 3.1, 14.56], [-3.29, 0.65, 15.26], [-1.64, 5.14, 15.7], [-1.63, 1.96, 16.52], [-3.29, 3.79, 16.93], [-3.31, 0.09, 18.09], [-3.24, 2.46, 18.1], [-1.64, 4.06, 18.59], [-4.93, 0.94, 7.45], [-0.0, 5.63, 7.94], [-6.58, 3.1, 8.26], [-0.0, 0.74, 9.12], [-4.93, 5.1, 9.54], [-4.93, 2.0, 10.38], [-0.0, 3.75, 10.83], [-6.58, 0.01, 11.5], [-6.58, 2.44, 12.14], [-4.93, 4.2, 12.59], [-4.93, 1.11, 13.47], [0.0, 5.54, 13.96], [-6.57, 3.11, 14.56], [-6.58, 0.65, 15.26], [-4.93, 5.13, 15.71], [-4.93, 1.95, 16.52], [-6.57, 3.82, 16.89], [-6.57, 0.01, 17.84], [-0.02, 2.5, 18.11], [-4.97, 3.97, 18.63], [-0.94, 1.64, 30.77], [-0.28, 3.5, 31.03], [-2.9, 2.25, 28.96], [-0.92, 1.63, 28.83], [-0.93, 1.64, 26.78], [-2.9, 2.26, 26.78], [-2.59, 2.17, 24.84], [-0.67, 1.58, 24.7], [-0.67, 1.56, 22.62], [-2.69, 2.2, 22.66], [-2.92, 2.22, 20.18], [-0.81, 1.58, 20.58], [-4.89, 2.88, 30.77], [-4.22, 4.74, 31.03], [-0.27, 3.49, 28.96], [-4.87, 2.87, 28.83], [-4.88, 2.88, 26.78], [-0.27, 3.5, 26.78], [-6.54, 3.44, 24.84], [-4.63, 2.79, 24.7], [-4.72, 2.85, 22.62], [-0.1, 3.47, 22.72], [-0.02, 3.25, 20.76], [-4.67, 2.89, 20.57], [-6.2, 5.36, 30.77], [-5.54, 1.02, 31.03], [-1.58, 5.97, 28.96], [-6.19, 5.35, 28.83], [-6.19, 5.36, 26.78], [-1.59, 5.98, 26.78], [-1.31, 5.91, 24.86], [-5.98, 5.3, 24.64], [-6.07, 5.36, 22.46], [-1.41, 5.91, 22.67], [-1.37, 6.02, 20.68], [-6.05, 5.26, 20.22], [-3.57, 0.4, 30.77], [-2.91, 2.26, 31.03], [-5.53, 1.01, 28.96], [-3.56, 0.4, 28.83], [-3.56, 0.4, 26.78], [-5.54, 1.02, 26.78], [-5.22, 0.9, 24.86], [-3.31, 0.34, 24.65], [-3.35, 0.38, 22.52], [-5.31, 0.96, 22.64], [-5.37, 0.95, 20.63], [-3.38, 0.37, 20.3], [-2.25, 4.12, 30.77], [-1.59, 5.98, 31.03], [-4.21, 4.73, 28.96], [-2.24, 4.11, 28.83], [-2.25, 4.12, 26.78], [-4.22, 4.74, 26.78], [-4.01, 4.7, 24.82], [-2.04, 4.06, 24.72], [-2.18, 4.01, 22.69], [-4.08, 4.71, 22.75], [-3.81, 4.78, 20.8], [-2.0, 4.03, 20.64]], "largest_force_eV_per_A": 0.066}, "run_times": ["structure search with the learned potential PET-MAD and D3 (100 atoms): 182 s on 16 vCPUs (Intel Xeon).", "r²SCAN+rVV10 relaxation of a slab in our DFT code, 8 runs (40 to 100 atoms): 70 to 1,260 s each on 16 vCPUs (AMD EPYC, Intel Xeon).", "r²SCAN+rVV10 single point of a slab in our DFT code, 7 runs (40 to 100 atoms): 31 to 304 s each on 16 vCPUs (Intel Xeon)."]}